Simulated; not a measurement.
{"material": "amorphous MgSiO₃ on monolayer MoS₂", "family": "amorphous insulators on monolayer channels", "design": {"channel": "MoS2", "host": "Si", "guest": "Mg", "share": 0.5, "nitrogen": 0}, "what": "one cell of amorphous MgSiO₃", "formula": "Mg24O72Si24", "method": "Quenched from the melt with the learned potential PET-MAD, which also gave the vibrations, and relaxed with its cell in r²SCAN (our DFT code). The gap with vibrations is from one snapshot, so its difference from the gap at rest is noisy. A gap is at Γ. It passes over one filled level for every 20 anions, and up to as many empty ones that are spread over fewer than ten atoms. The optical permittivity is from r²SCAN in VASP.", "check_against_measurements": {"summary": "This method failed its check, against 20 barriers for holes by photoemission on MoS₂ and WS₂ of one or more layers. A change of insulator was 1.31 eV off (root mean square), where 0.5 was allowed and predicting no change gives 1.28. The values were 1.0 eV off, and the worst, one each of TiO₂ and ZnO, 2.5 eV. Three changes of channel on silica were 0.95 eV off, against 0.57. Six conduction edges by internal photoemission were from 0.4 eV too low to 1.4 eV too high. These figures are from before hydrogen was tethered to the anions in the melt. The channel's gap, which the barrier for electrons subtracts, is unchecked, as are the density, the permittivity and the bonds.", "properties": {}}, "caveats": ["By our own rule, a cell is partly crystallised if its cations' strongest Bragg peak is over half a perfect crystal's. Glassy ones have 0.15 to 0.4 of it, and some lie between.", "The hybrid's gaps of these glasses can miss those of real films by about 2 eV either way. Silica's is 9.9 eV against a measured 8.9 (Afanas'ev and Stesmans, 2000)."], "quench_ps": 13.8, "partly_crystallised": false, "density_g_cm3": 2.533, "optical_permittivity_zz": 2.368, "gap_ev": {"r2scan": 4.507, "hse06": 5.605, "dielectric_dependent_pbe0": 8.084, "dielectric_dependent_pbe0_with_vibrations": 7.8}, "cations": {"Mg": {"anions_around": 4.417, "median_bond_angstrom": 2.016}, "Si": {"anions_around": 4.0, "median_bond_angstrom": 1.624}}, "largest_force_left_ev_angstrom": 0.025, "structure_from_learned_potential": {"lattice_angstrom": [[11.669, 0.0, 0.0], [0.0, 11.669, 0.0], [0.0, 0.0, 11.669]], "sites_fractional": [["O", 0.662, 0.9662, 0.2573], ["Mg", 0.7127, 0.3254, 0.475], ["Si", 0.1084, 0.9429, 0.3466], ["Mg", 0.2466, 0.1193, 0.8783], ["Si", 0.4237, 0.9425, 0.9991], ["O", 0.0673, 0.5942, 0.9587], ["O", 0.1661, 0.5586, 0.6741], ["O", 0.8085, 0.9525, 0.8364], ["O", 0.205, 0.9955, 0.4344], ["Si", 0.9542, 0.0723, 0.1906], ["O", 0.0866, 0.3584, 0.2697], ["Si", 0.1061, 0.645, 0.0879], ["O", 0.6842, 0.3222, 0.3092], ["O", 0.5298, 0.1642, 0.3474], ["Si", 0.8182, 0.1154, 0.5231], ["Mg", 0.7088, 0.5232, 0.5954], ["O", 0.8768, 0.9596, 0.2139], ["Mg", 0.8982, 0.515, 0.4298], ["O", 0.4845, 0.3997, 0.3526], ["Si", 0.5049, 0.7394, 0.8341], ["O", 0.1259, 0.3279, 0.6582], ["O", 0.041, 0.5766, 0.1854], ["O", 0.582, 0.4214, 0.5498], ["O", 0.2166, 0.4323, 0.8452], ["O", 0.9034, 0.2, 0.2024], ["O", 0.6231, 0.6444, 0.3076], ["Si", 0.5514, 0.2884, 0.2925], ["O", 0.1357, 0.7684, 0.8164], ["Si", 0.6902, 0.711, 0.4017], ["O", 0.7142, 0.0747, 0.06], ["O", 0.4904, 0.8531, 0.9156], ["O", 0.5661, 0.7863, 0.7153], ["Si", 0.4599, 0.4386, 0.487], ["O", 0.5056, 0.9662, 0.5904], ["O", 0.8821, 0.4486, 0.2756], ["O", 0.439, 0.5269, 0.1262], ["O", 0.332, 0.1618, 0.7379], ["O", 0.1582, 0.9814, 0.8959], ["Mg", 0.9072, 0.7909, 0.4891], ["Si", 0.1251, 0.4386, 0.7424], ["O", 0.0748, 0.4896, 0.4681], ["O", 0.0237, 0.8625, 0.4113], ["Si", 0.7075, 0.3161, 0.9203], ["Mg", 0.2742, 0.7243, 0.7023], ["Mg", 0.7885, 0.3307, 0.1808], ["Si", 0.7839, 0.939, 0.3146], ["Mg", 0.2973, 0.7997, 0.202], ["Mg", 0.5382, 0.102, 0.496], ["Si", 0.9991, 0.44, 0.2022], ["O", 0.7787, 0.6336, 0.4789], ["O", 0.9899, 0.4502, 0.7736], ["O", 0.61, 0.7853, 0.4909], ["O", 0.6708, 0.4286, 0.84], ["Mg", 0.7557, 0.0977, 0.905], ["O", 0.2876, 0.504, 0.2873], ["O", 0.9685, 0.3909, 0.0744], ["Si", 0.1111, 0.5954, 0.5483], ["Mg", 0.0002, 0.2313, 0.0221], ["O", 0.4961, 0.2714, 0.1674], ["O", 0.7881, 0.8062, 0.3579], ["O", 0.9157, 0.2108, 0.4916], ["O", 0.1832, 0.2274, 0.4362], ["Mg", 0.146, 0.9418, 0.0653], ["Mg", 0.4621, 0.1952, 0.8529], ["O", 0.3631, 0.1286, 0.5086], ["Mg", 0.9587, 0.335, 0.6123], ["Mg", 0.7748, 0.8044, 0.9288], ["O", 0.698, 0.8462, 0.0615], ["O", 0.3727, 0.7304, 0.3301], ["O", 0.0452, 0.0656, 0.3005], ["O", 0.2459, 0.9023, 0.6954], ["Si", 0.7068, 0.5641, 0.8568], ["O", 0.5113, 0.979, 0.1067], ["Si", 0.8774, 0.9461, 0.7151], ["O", 0.2357, 0.4322, 0.0697], ["Mg", 0.0254, 0.2248, 0.3579], ["Mg", 0.934, 0.4722, 0.9316], ["O", 0.6052, 0.657, 0.8915], ["Si", 0.3536, 0.6894, 0.4585], ["Si", 0.2687, 0.1187, 0.4032], ["O", 0.388, 0.6786, 0.8066], ["O", 0.3898, 0.3219, 0.9439], ["Mg", 0.2713, 0.2546, 0.6028], ["O", 0.8127, 0.0135, 0.4275], ["Mg", 0.4504, 0.1121, 0.2028], ["Mg", 0.3491, 0.0209, 0.639], ["O", 0.242, 0.6488, 0.1182], ["Mg", 0.2061, 0.3965, 0.3873], ["O", 0.8504, 0.0657, 0.6488], ["Mg", 0.5081, 0.3884, 0.0541], ["O", 0.3136, 0.8883, 0.0618], ["O", 0.6277, 0.2118, 0.8701], ["O", 0.6789, 0.3597, 0.049], ["O", 0.0228, 0.0653, 0.0713], ["Si", 0.2546, 0.3543, 0.9543], ["O", 0.3062, 0.1131, 0.2733], ["O", 0.1668, 0.2455, 0.9578], ["Si", 0.3038, 0.5191, 0.1536], ["O", 0.3979, 0.7718, 0.5641], ["O", 0.7485, 0.6036, 0.7302], ["O", 0.0177, 0.9446, 0.727], ["O", 0.1606, 0.8875, 0.2305], ["Si", 0.6566, 0.9639, 0.1138], ["O", 0.6913, 0.1708, 0.5312], ["O", 0.8436, 0.8372, 0.6376], ["Mg", 0.4791, 0.5743, 0.2879], ["O", 0.83, 0.4186, 0.5485], ["O", 0.4378, 0.5775, 0.4692], ["Mg", 0.8852, 0.6865, 0.6988], ["O", 0.9194, 0.746, 0.8559], ["O", 0.2213, 0.6713, 0.5027], ["O", 0.8392, 0.263, 0.9163], ["Si", 0.139, 0.9099, 0.7811], ["O", 0.3954, 0.0633, 0.9384], ["Si", 0.5266, 0.8303, 0.5906], ["Si", 0.0414, 0.7247, 0.908], ["O", 0.3409, 0.3863, 0.5277], ["O", 0.0691, 0.7765, 0.0399], ["O", 0.8057, 0.5743, 0.9496], ["O", 0.996, 0.6674, 0.5723]]}, "structure_after_r2scan": {"lattice_angstrom": [[11.611, 0.216, -0.018], [0.216, 11.69, -0.153], [-0.018, -0.153, 11.644]], "sites_fractional": [["O", 0.6571, 0.961, 0.2607], ["Mg", 0.7193, 0.3235, 0.4759], ["Si", 0.1093, 0.9464, 0.3476], ["Mg", 0.2504, 0.1182, 0.876], ["Si", 0.4222, 0.9344, 0.9964], ["O", 0.0769, 0.5949, 0.9518], ["O", 0.1496, 0.5529, 0.6782], ["O", 0.8088, 0.9429, 0.8438], ["O", 0.2095, 0.9982, 0.4318], ["Si", 0.9485, 0.0779, 0.1976], ["O", 0.0855, 0.3588, 0.2632], ["Si", 0.1065, 0.6478, 0.0844], ["O", 0.6858, 0.3233, 0.3114], ["O", 0.5327, 0.1683, 0.3517], ["Si", 0.8144, 0.1122, 0.5316], ["Mg", 0.707, 0.5277, 0.5897], ["O", 0.8738, 0.9654, 0.2187], ["Mg", 0.9043, 0.5185, 0.4334], ["O", 0.4837, 0.4025, 0.3525], ["Si", 0.4992, 0.7282, 0.8258], ["O", 0.1214, 0.3248, 0.6537], ["O", 0.0379, 0.5789, 0.1759], ["O", 0.5838, 0.4234, 0.5504], ["O", 0.2174, 0.4245, 0.8409], ["O", 0.8965, 0.2056, 0.2189], ["O", 0.6228, 0.6478, 0.3057], ["Si", 0.554, 0.2886, 0.2943], ["O", 0.1461, 0.7761, 0.8156], ["Si", 0.6926, 0.7138, 0.399], ["O", 0.6997, 0.0678, 0.0655], ["O", 0.4886, 0.8378, 0.9162], ["O", 0.5646, 0.7789, 0.7119], ["Si", 0.4601, 0.4415, 0.4883], ["O", 0.51, 0.9712, 0.5991], ["O", 0.8821, 0.4588, 0.2751], ["O", 0.4386, 0.5231, 0.1275], ["O", 0.3338, 0.1646, 0.7372], ["O", 0.1519, 0.9914, 0.8976], ["Mg", 0.9111, 0.8002, 0.4874], ["Si", 0.1195, 0.4332, 0.7433], ["O", 0.0831, 0.494, 0.4598], ["O", 0.0306, 0.867, 0.4157], ["Si", 0.7181, 0.3093, 0.922], ["Mg", 0.2747, 0.7416, 0.689], ["Mg", 0.7887, 0.3389, 0.184], ["Si", 0.782, 0.9379, 0.317], ["Mg", 0.2985, 0.8034, 0.1988], ["Mg", 0.5393, 0.1041, 0.4997], ["Si", 0.9976, 0.444, 0.1983], ["O", 0.7767, 0.6348, 0.4794], ["O", 0.985, 0.4387, 0.7829], ["O", 0.612, 0.7944, 0.4868], ["O", 0.7111, 0.4225, 0.8397], ["Mg", 0.7536, 0.0882, 0.9152], ["O", 0.2847, 0.505, 0.2868], ["O", 0.9609, 0.3931, 0.0708], ["Si", 0.1121, 0.5942, 0.5497], ["Mg", 0.0004, 0.2301, 0.0135], ["O", 0.5015, 0.2682, 0.1679], ["O", 0.7923, 0.8037, 0.3544], ["O", 0.9115, 0.2042, 0.5011], ["O", 0.1839, 0.2304, 0.4304], ["Mg", 0.142, 0.9463, 0.0651], ["Mg", 0.4655, 0.1891, 0.8523], ["O", 0.364, 0.1294, 0.5065], ["Mg", 0.9495, 0.3283, 0.6266], ["Mg", 0.7917, 0.7874, 0.9388], ["O", 0.7038, 0.837, 0.0649], ["O", 0.3651, 0.7291, 0.3305], ["O", 0.0419, 0.0687, 0.3059], ["O", 0.2427, 0.9152, 0.6954], ["Si", 0.7096, 0.563, 0.8534], ["O", 0.5071, 0.9662, 0.108], ["Si", 0.8718, 0.9435, 0.7199], ["O", 0.2335, 0.436, 0.0671], ["Mg", 0.0207, 0.2315, 0.3604], ["Mg", 0.933, 0.4894, 0.9363], ["O", 0.5869, 0.6301, 0.8799], ["Si", 0.3524, 0.6934, 0.4601], ["Si", 0.2708, 0.1189, 0.3993], ["O", 0.3808, 0.6775, 0.7903], ["O", 0.3902, 0.3163, 0.9459], ["Mg", 0.2737, 0.2592, 0.6011], ["O", 0.8074, 0.0074, 0.4361], ["Mg", 0.4593, 0.1099, 0.204], ["Mg", 0.3479, 0.0244, 0.6358], ["O", 0.2415, 0.651, 0.1197], ["Mg", 0.2077, 0.3953, 0.3801], ["O", 0.8407, 0.065, 0.6593], ["Mg", 0.5092, 0.3819, 0.0538], ["O", 0.309, 0.8879, 0.0562], ["O", 0.6304, 0.214, 0.8712], ["O", 0.6825, 0.362, 0.0478], ["O", 0.0154, 0.0697, 0.0768], ["Si", 0.2541, 0.3525, 0.9535], ["O", 0.3121, 0.1075, 0.2701], ["O", 0.1683, 0.2454, 0.9586], ["Si", 0.3028, 0.5197, 0.1539], ["O", 0.3979, 0.7851, 0.5582], ["O", 0.7494, 0.6033, 0.7283], ["O", 0.013, 0.9432, 0.7271], ["O", 0.1575, 0.8897, 0.2282], ["Si", 0.6529, 0.954, 0.1161], ["O", 0.6882, 0.1748, 0.5373], ["O", 0.8385, 0.8395, 0.6351], ["Mg", 0.4813, 0.5748, 0.288], ["O", 0.8345, 0.4211, 0.5467], ["O", 0.4388, 0.5811, 0.472], ["Mg", 0.8797, 0.6876, 0.6888], ["O", 0.9304, 0.7401, 0.8427], ["O", 0.2254, 0.673, 0.5205], ["O", 0.8434, 0.2386, 0.925], ["Si", 0.1364, 0.9169, 0.7828], ["O", 0.4002, 0.0544, 0.9325], ["Si", 0.5287, 0.8344, 0.5908], ["Si", 0.052, 0.7245, 0.8994], ["O", 0.3429, 0.3893, 0.5284], ["O", 0.0667, 0.7783, 0.0348], ["O", 0.8017, 0.6009, 0.9491], ["O", 0.9937, 0.6693, 0.5641]]}, "run_times": ["r²SCAN and HSE06 on the channel in our DFT code, 2 runs (3 to 12 atoms): 8 to 30 s each on 16 vCPUs (AMD EPYC, Intel Xeon).", "melt, quench and vibrations of the glass with PET-MAD, 6 runs (120 atoms): 3,242 to 4,259 s each on 4 vCPUs (AMD EPYC).", "r²SCAN relaxation of the glass in our DFT code, 6 runs (120 atoms): 161 to 710 s each on 16 vCPUs (Intel Xeon).", "levels of the glass in our DFT code, once with HSE06 and twice with dielectric-dependent PBE0, 6 runs (120 atoms): 285 to 844 s each on 16 vCPUs (AMD EPYC, Intel Xeon).", "melt and quench of the film with PET-MAD, 16 runs (147 atoms): 1,619 to 2,814 s each on 4 vCPUs (AMD EPYC).", "relaxation of the sheet on the film with PET-MAD and D3, 16 runs (183 atoms): 581 to 711 s each on 4 vCPUs (AMD EPYC).", "r²SCAN+rVV10 relaxation of the stack in our DFT code, 16 runs (183 atoms): 52 to 337 s each on 16 vCPUs (AMD EPYC, Intel Xeon)."]}